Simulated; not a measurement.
{"formula": "LaY3Au4", "space_group": "R-3m", "property": "relaxed structure and formation energy", "method": {"name": "r²SCAN", "program": "our DFT code", "known_error": "On alloys and other crystals with few anions or none in our tests, it missed measured formation enthalpies by 0.05 eV per atom and volumes by 1.5% on average. Its competing phases and elements may have used any of our builds. Put on one zero, their energies agreed within 0.13 meV per atom in nine of ten, but about one magnetic run in fifty ended in another state."}, "notes": ["A learned potential took the relaxation's first steps, and DFT finished it. No distortion of lower symmetry was looked for, except any that an order of spins or orbitals brings, so the crystal may be unstable against one.", "The values with spin–orbit coupling rest on a further run, with no atom moved. All the others leave it out. In our tests on six compounds, our DFT code and VASP differed by 0.01 eV per atom on average in the coupling's effect on the formation energy.", "The hull is built from a list of measured and predicted phases of these elements, in the same method. Most of those were relaxed by a learned potential and then loosely by DFT, which in a few left the potential's cell as it was.", "In our tests the cohesive energies of 22 transition metals missed by 0.4 eV per atom on average, and a compound carries its elements' errors in proportion.", "The states at the Fermi level are averaged over about 0.1 eV.", "A label such as Y1 counts that element's sites, in the structure's order.", "The formation energy is relative to double hcp La, hcp Y (ferromagnetic in r²SCAN, unlike the real metal; the moments lower that metal by about 40 meV per Y atom) and fcc Au.", "Our list of phases has no other structure of this formula, so none was compared."], "values": {"formation_energy_eV_per_atom": -0.884, "energy_above_hull_meV_per_atom": 59, "cohesive_energy_eV_per_atom": 4.63, "band_gap_eV": 0.0, "states_at_fermi_level_per_eV_per_atom": 0.52, "unenhanced_sommerfeld_coefficient_mJ_per_K2_per_mol_of_atoms": 1.22, "density_g_per_cm3": 10.27, "volume_Å3_per_atom": 24.12, "magnetic_order": "none", "formation_energy_with_spin_orbit_eV_per_atom": -0.911, "band_gap_with_spin_orbit_eV": 0.0, "states_at_fermi_level_with_spin_orbit_per_eV_per_atom": 0.49, "dimensions_of_bonding": 3, "is_polar": false, "nearest_neighbours_Å": {"Y–Au": 2.98, "La–Au": 3.22}, "neighbours": {"La": "8 Au (6 at 3.22 and 2 at 3.29 Å) and 6 Y at 3.68 Å", "Y1": "8 Au (2 at 2.98 and 6 at 3.11 Å) and 6 Y at 3.60 Å", "Y2": "8 Au (7 at 3.07 to 3.13 and 1 at 3.54 Å), 3 Y at 3.60 Å and 3 La at 3.68 Å", "Au1": "7 Y (1 at 3.10, 3 at 3.11 and 3 at 3.13 Å), 1 La at 3.29 Å and 6 Au (3 at 3.54 and 3 at 3.57 Å)", "Au2": "5 Y (1 at 2.98, 3 at 3.07 and 1 at 3.54 Å), 3 La at 3.22 Å and 3 Au at 3.54 Å"}, "lowest_mixture_of_other_formulas": [{"formula": "YAu", "space_group": "Cmcm", "share_of_atoms": 0.75, "formation_energy_eV_per_atom": -0.957, "structure_is_from": "the Materials Project"}, {"formula": "LaAu", "space_group": "Cmcm", "share_of_atoms": 0.25, "formation_energy_eV_per_atom": -0.9, "structure_is_from": "the Materials Project"}], "energy_above_that_mixture_meV_per_atom": 59}, "structure": {"cell": {"a": 5.087, "c": 25.834}, "sites": [["La", "3a", 0, 0, 0], ["Y", "3b", 0, 0, 0.5], ["Y", "6c", 0, 0, 0.2475], ["Au", "6c", 0, 0, 0.1275], ["Au", "6c", 0, 0, 0.3846]], "relaxed_in": "r²SCAN", "before_relaxation": {"source": "a calculated one from the Alexandria database", "space_group": "R-3m", "cell": {"a": 5.133, "c": 25.733}, "sites": [["La", "3a", 0, 0, 0], ["Y", "3b", 0, 0, 0.5], ["Y", "6c", 0, 0, 0.2481], ["Au", "6c", 0, 0, 0.1279], ["Au", "6c", 0, 0, 0.3821]]}}, "notes_on_the_results": {"notes": ["No lower state came from starting with parallel spins."]}, "run_times": {"relaxation_and_ground_state": ["The learned potential PET-MAD, first guess at the structure, which DFT may not use (8 atoms): 13 s on 4 vCPUs (AMD EPYC).", "Our DFT code, r²SCAN single point, 5 runs (8 atoms): from 8 s (196 k-points, light settings) to 17 s (196 k-points, spin-polarised, light settings) on 4 vCPUs (AMD EPYC), summing to 64 s.", "Our DFT code, r²SCAN relaxation, 2 runs (8 atoms, 5 steps): 9 s (242 k-points) and 15 s (500 k-points) on 16 vCPUs (AMD EPYC).", "Our DFT code, r²SCAN single point with band energies (8 atoms, 256 k-points, bands at 150 k-points): 10 s on 16 vCPUs (AMD EPYC).", "Our DFT code, r²SCAN single point with density of states (8 atoms, 108 k-points, 864-point k-mesh for the density of states): 17 s on 4 vCPUs (AMD EPYC).", "Our DFT code, r²SCAN+SOC single point with density of states (8 atoms, 108 k-points, 864-point k-mesh for the density of states): 17 s on 16 vCPUs (AMD EPYC).", "Together these used 20 vCPU-minutes."]}}